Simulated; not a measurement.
{"material": "amorphous SiO₂/largely crystalline HfO₂ with an oxide layer of 50% Ce and 50% Mg", "family": "dipole layers between amorphous silica and largely crystalline hafnia", "design": {"dopant": "Ce", "codopant": "Mg", "share": 50}, "added_cations_1e14_per_cm2": {"Ce": 3.63, "Mg": 3.63}, "method": "Learned potentials made this structure. NEP89 quenched the two films, and PET-MAD relaxed them, and then, with every mass set to 25 u, melted the middle of the stack at 5000 K, held it at 3200 K for 4.5 ps, cooled it to 1400 K in 9 ps and then to 100 K, and relaxed it. r²SCAN at 500 eV (PAW, Γ point, dipole correction) then relaxed it for up to 12 steps, towards 0.12 eV/Å. Atoms tagged 0 stayed where the potentials put them, and those tagged 2 moved as one body. The undoped stacks' and crystalline oxides' values were calculated beforehand in the DFT code, with the same PAW files. A threshold shift is the vacuum step of a blank, which is the same stack with a layer of HfO₂, less this stack's.", "check_against_measurements": "This method missed its check: for six elements, differences between mean shifts were 0.32 V off, where 0.25 was allowed and predicting no change gives 0.44. That supports a large change's direction, and not its size. The other quantities are unchecked. No measured shift was compared for Ce.", "limits": "There is no silicon channel, gate metal or fixed charge, and the layer was put at the interface by hand. The potentials have no explicit long-range electrostatics. PET-MAD's energies favour large dipoles more than r²SCAN's do, so it probably exaggerates differences between layers. The slab's free faces can set its gap. The melt's height is fixed by an assumed volume for each oxide, which the added thickness mostly repeats.", "note": "This is one small glass. Its step scatters from glass to glass by 0.6 to 1.2 V, depending on the layer, so only the mean of many is a prediction. A state's shares are as the DFT code divides it among the atoms, and another division would give other shares.", "zero_of_the_shifts": "The blank only adds HfO₂ to HfO₂, which should shift nothing, yet its vacuum step lies 0.26 ± 0.05 V from that of the stack with no layer, for an unknown cause. So the zero of these shifts is unsure by about that much, and those from the blank were mostly more negative than the measured ones.", "threshold_shift_of_all_cells_V": {"mean": -0.422, "standard_error": 0.064, "cells": 125, "mean_from_the_stack_with_no_layer": -0.147}, "r2SCAN": {"vacuum_step_hafnia_less_silica_eV": -0.152, "slab_gap_eV": 1.474, "highest_filled_state_shares": {"Si": 0.0, "O": 0.95, "Hf": 0.05, "Mg": 0.0, "Ce": 0.01}, "lowest_empty_state_shares": {"Si": 0.0, "O": 0.04, "Hf": 0.0, "Mg": 0.0, "Ce": 0.96}, "threshold_shift_V": -1.095, "largest_force_left_eV_per_angstrom": 0.055, "dopants": {"Ce": {"effective_coordination_number": 4.88, "oxygen_bond_angstrom": 2.249, "share_of_its_oxygens_on_Si": 0.37, "share_of_its_oxygens_on_Hf": 0.58}, "Mg": {"effective_coordination_number": 4.43, "oxygen_bond_angstrom": 2.029, "share_of_its_oxygens_on_Si": 0.31, "share_of_its_oxygens_on_Hf": 0.62}}, "Si_O_Si_bridges": 43, "oxygens_on_one_Si": 9, "O_O_bonds": 0}, "structure_from_the_learned_potentials": {"cell_angstrom": [10.5, 10.5, 29.0], "elements": "Si O O O O O O Si O Si O O Si O Si Si O O O O O O O Si O Si Si Si O Si O O Si O Si O O O Si Si O O O O O O Si Si O O O O O O Si Si O O O O O Si Si O O O O Si O Si O Si Hf O O Hf O O Hf Hf Hf O O Hf O O Hf O O O O O O Hf Hf O O Hf O O O O O O O O Hf O O Hf O O Hf Hf O O Hf O O O O O O Hf O Hf O O O Hf O O O Hf Hf Hf Hf O O O O O Hf Hf O O Mg O O Mg O O O O Ce Ce O O O Ce O Mg Ce Mg", "tags": "11101010101011101001100101010110001111101001011000011100110100110100000121111222111222112121221211121112111222122122121122212111121221212121222211111111111111111111", "positions_angstrom": [[6.142, 1.503, 13.028], [1.783, 9.131, 12.476], [8.651, 4.62, 12.828], [4.388, 4.452, 6.291], [3.423, 4.379, 11.705], [7.135, 4.186, 6.224], [0.246, 10.492, 14.08], [8.097, 5.47, 6.6], [6.492, 0.016, 12.491], [2.338, 1.19, 6.036], [6.079, 1.32, 10.013], [5.652, 2.505, 7.669], [5.707, 7.344, 9.86], [7.251, 6.566, 10.065], [8.231, 3.444, 11.829], [0.326, 8.301, 8.661], [10.364, 5.978, 14.316], [5.387, 7.601, 8.269], [7.51, 8.94, 7.202], [9.734, 4.126, 16.406], [4.007, 6.282, 13.215], [2.685, 3.723, 8.004], [7.8, 0.941, 7.793], [0.536, 2.467, 11.29], [9.202, 10.196, 5.647], [4.585, 1.301, 10.712], [0.176, 9.542, 5.978], [3.49, 5.96, 11.712], [9.549, 5.746, 5.899], [1.455, 0.157, 13.033], [9.623, 5.549, 10.571], [5.148, 8.707, 6.007], [6.307, 1.23, 8.44], [0.181, 9.492, 7.592], [1.181, 8.061, 11.463], [4.86, 2.1, 12.115], [9.32, 8.101, 9.323], [4.461, 6.578, 10.539], [7.387, 5.022, 9.341], [5.132, 10.328, 6.263], [7.348, 2.476, 12.756], [1.743, 5.409, 6.063], [5.978, 4.854, 8.505], [1.02, 3.53, 12.425], [0.517, 6.892, 7.87], [3.5, 1.873, 9.709], [5.04, 7.231, 14.067], [0.481, 6.482, 6.296], [0.49, 7.967, 5.511], [2.345, 2.781, 5.578], [3.814, 0.568, 5.718], [6.075, 8.589, 10.803], [1.342, 8.521, 9.891], [9.429, 2.557, 11.217], [2.765, 4.144, 6.433], [6.256, 7.944, 6.938], [7.388, 3.921, 10.489], [4.821, 8.71, 13.297], [8.501, 5.274, 8.175], [2.714, 0.925, 13.727], [6.557, 0.323, 5.601], [7.849, 10.387, 6.531], [5.386, 9.462, 11.982], [10.061, 7.746, 11.734], [1.267, 0.123, 5.406], [1.046, 2.651, 9.745], [5.297, 0.058, 7.889], [2.272, 2.344, 8.749], [1.971, 1.234, 7.619], [5.749, 4.013, 7.115], [7.004, 6.656, 6.32], [9.167, 7.032, 10.51], [9.943, 2.223, 23.159], [4.564, 0.121, 19.205], [7.169, 4.041, 15.537], [6.015, 5.706, 19.217], [3.867, 2.459, 18.848], [3.545, 3.971, 23.585], [2.102, 7.47, 22.064], [4.693, 5.72, 23.151], [3.298, 3.758, 17.237], [4.216, 10.29, 11.192], [7.134, 7.467, 19.926], [9.941, 5.722, 23.167], [5.943, 5.721, 21.567], [5.985, 0.47, 23.533], [2.945, 0.628, 17.932], [1.949, 7.427, 20.0], [8.793, 7.473, 23.594], [6.69, 1.942, 17.652], [8.796, 0.479, 23.593], [7.116, 0.478, 19.891], [8.794, 3.97, 23.589], [4.691, 9.217, 23.157], [0.729, 9.045, 19.531], [0.692, 9.215, 21.582], [1.011, 0.974, 11.703], [5.704, 2.081, 19.425], [10.316, 6.358, 17.682], [0.736, 3.973, 23.532], [9.897, 7.452, 19.797], [1.893, 4.063, 20.0], [9.914, 4.256, 19.47], [3.22, 9.219, 21.77], [1.555, 0.551, 19.788], [4.305, 3.997, 15.297], [0.801, 5.79, 19.411], [8.472, 2.223, 21.77], [0.736, 0.472, 23.532], [7.358, 7.472, 22.06], [3.791, 1.82, 16.453], [3.544, 7.47, 23.584], [9.943, 9.221, 23.169], [0.792, 5.657, 16.044], [8.471, 9.224, 21.783], [3.217, 5.72, 21.768], [8.619, 7.548, 18.218], [0.699, 2.221, 21.576], [2.281, 5.572, 17.633], [1.666, 7.55, 15.853], [0.691, 5.725, 21.58], [3.223, 2.219, 21.775], [5.985, 3.977, 23.532], [5.826, 9.094, 19.414], [3.545, 0.468, 23.588], [3.365, 7.817, 17.076], [7.131, 9.158, 17.912], [1.264, 0.467, 16.508], [5.609, 1.439, 14.522], [7.359, 0.473, 22.065], [3.914, 9.693, 16.627], [8.47, 5.723, 21.779], [5.984, 7.467, 23.528], [0.553, 2.573, 19.519], [7.356, 3.973, 22.06], [8.156, 0.474, 17.882], [4.691, 2.22, 23.164], [1.75, 3.886, 15.46], [5.945, 2.227, 21.581], [4.951, 4.636, 17.978], [0.735, 7.472, 23.542], [5.946, 9.216, 21.575], [2.107, 3.97, 22.059], [2.108, 0.469, 22.061], [4.537, 7.252, 15.577], [6.564, 6.779, 13.901], [10.5, 5.279, 12.463], [8.985, 0.577, 16.086], [8.926, 7.846, 16.139], [4.038, 0.365, 15.101], [7.562, 5.799, 17.942], [9.71, 9.506, 18.229], [6.875, 3.864, 19.827], [4.761, 7.482, 18.693], [8.11, 5.593, 14.917], [3.185, 3.405, 13.696], [9.462, 1.97, 18.341], [1.953, 6.618, 11.622], [1.582, 2.578, 17.799], [0.074, 2.17, 16.057], [2.034, 9.097, 18.058], [5.801, 2.734, 15.992], [0.044, 9.191, 15.888], [8.477, 3.957, 18.156]]}, "structure_after_r2SCAN": {"cell_angstrom": [10.5, 10.5, 29.0], "elements": "Si O O O O O O Si O Si O O Si O Si Si O O O O O O O Si O Si Si Si O Si O O Si O Si O O O Si Si O O O O O O Si Si O O O O O O Si Si O O O O O Si Si O O O O Si O Si O Si Hf O O Hf O O Hf Hf Hf O O Hf O O Hf O O O O O O Hf Hf O O Hf O O O O O O O O Hf O O Hf O O Hf Hf O O Hf O O O O O O Hf O Hf O O O Hf O O O Hf Hf Hf Hf O O O O O Hf Hf O O Mg O O Mg O O O O Ce Ce O O O Ce O Mg Ce Mg", "tags": "11101010101011101001100101010110001111101001011000011100110100110100000121111222111222112121221211121112111222122122121122212111121221212121222211111111111111111111", "positions_angstrom": [[6.108, 1.464, 13.007], [1.677, 9.108, 12.469], [8.597, 4.557, 12.811], [4.388, 4.452, 6.291], [3.327, 4.352, 11.571], [7.135, 4.186, 6.224], [0.091, 10.629, 13.889], [8.097, 5.47, 6.6], [6.434, -0.03, 12.485], [2.338, 1.19, 6.036], [6.079, 1.305, 10.01], [5.652, 2.505, 7.669], [5.664, 7.328, 9.854], [7.218, 6.567, 10.054], [8.181, 3.397, 11.801], [0.326, 8.301, 8.661], [10.19, 6.172, 14.123], [5.387, 7.601, 8.269], [7.51, 8.94, 7.202], [9.712, 4.288, 16.127], [3.816, 6.256, 13.144], [2.685, 3.723, 8.004], [7.8, 0.941, 7.793], [0.472, 2.444, 11.195], [9.202, 10.196, 5.647], [4.576, 1.291, 10.686], [0.176, 9.542, 5.978], [3.374, 5.929, 11.625], [9.549, 5.746, 5.899], [1.352, 0.174, 12.906], [9.508, 5.544, 10.532], [5.148, 8.707, 6.007], [6.307, 1.23, 8.44], [0.181, 9.492, 7.592], [1.088, 8.048, 11.441], [4.847, 2.088, 12.085], [9.292, 8.079, 9.254], [4.395, 6.586, 10.508], [7.396, 5.013, 9.352], [5.132, 10.328, 6.263], [7.346, 2.398, 12.742], [1.743, 5.409, 6.063], [5.978, 4.854, 8.505], [0.924, 3.483, 12.362], [0.517, 6.892, 7.87], [3.49, 1.879, 9.701], [4.882, 7.186, 13.972], [0.481, 6.482, 6.296], [0.49, 7.967, 5.511], [2.345, 2.781, 5.578], [3.814, 0.568, 5.718], [6.053, 8.578, 10.773], [1.316, 8.547, 9.891], [9.362, 2.524, 11.131], [2.765, 4.144, 6.433], [6.256, 7.944, 6.938], [7.316, 3.9, 10.488], [4.709, 8.659, 13.197], [8.501, 5.274, 8.175], [2.629, 0.922, 13.572], [6.557, 0.323, 5.601], [7.849, 10.387, 6.531], [5.329, 9.434, 11.938], [9.962, 7.771, 11.664], [1.267, 0.123, 5.406], [1.005, 2.688, 9.674], [5.297, 0.058, 7.889], [2.272, 2.344, 8.749], [1.971, 1.234, 7.619], [5.749, 4.013, 7.115], [7.004, 6.656, 6.32], [9.08, 7.041, 10.455], [9.672, 2.348, 22.878], [4.302, 0.267, 19.019], [7.218, 4.067, 15.701], [5.808, 5.828, 18.971], [3.627, 2.58, 18.568], [3.274, 4.097, 23.305], [1.832, 7.596, 21.783], [4.423, 5.845, 22.871], [3.11, 3.873, 17.003], [4.186, 10.28, 11.133], [6.894, 7.613, 19.646], [9.671, 5.847, 22.887], [5.672, 5.846, 21.286], [5.714, 0.595, 23.253], [2.694, 0.748, 17.712], [1.685, 7.548, 19.715], [8.523, 7.598, 23.314], [6.413, 1.984, 17.423], [8.526, 0.604, 23.313], [6.882, 0.582, 19.621], [8.524, 4.096, 23.309], [4.421, 9.343, 22.877], [0.47, 9.163, 19.259], [0.422, 9.341, 21.302], [0.982, 0.942, 11.523], [5.458, 2.176, 19.191], [10.134, 6.621, 17.339], [0.466, 4.099, 23.252], [9.629, 7.571, 19.527], [1.612, 4.194, 19.711], [9.646, 4.402, 19.084], [2.95, 9.344, 21.489], [1.29, 0.681, 19.489], [4.271, 4.08, 15.087], [0.527, 5.923, 19.127], [8.202, 2.349, 21.49], [0.466, 0.597, 23.252], [7.088, 7.598, 21.78], [3.482, 1.942, 16.157], [3.274, 7.595, 23.304], [9.673, 9.347, 22.889], [0.695, 5.792, 15.801], [8.201, 9.35, 21.502], [2.946, 5.846, 21.488], [8.349, 7.704, 17.96], [0.429, 2.346, 21.296], [2.084, 5.702, 17.404], [1.542, 7.688, 15.573], [0.42, 5.85, 21.3], [2.953, 2.344, 21.495], [5.715, 4.102, 23.252], [5.579, 9.236, 19.151], [3.275, 0.594, 23.308], [3.156, 7.911, 16.914], [6.875, 9.285, 17.628], [1.023, 0.546, 16.292], [5.544, 1.443, 14.484], [7.089, 0.599, 21.785], [3.762, 9.788, 16.508], [8.2, 5.849, 21.499], [5.714, 7.592, 23.248], [0.282, 2.72, 19.228], [7.086, 4.099, 21.78], [7.917, 0.583, 17.581], [4.421, 2.346, 22.884], [1.69, 4.049, 15.177], [5.675, 2.352, 21.301], [4.723, 4.792, 17.736], [0.465, 7.598, 23.261], [5.675, 9.342, 21.295], [1.836, 4.095, 21.779], [1.838, 0.595, 21.781], [4.401, 7.285, 15.481], [6.378, 6.662, 13.748], [10.408, 5.258, 12.385], [8.765, 0.678, 15.797], [8.607, 7.98, 15.84], [3.932, 0.415, 14.984], [7.349, 5.954, 17.668], [9.462, 9.63, 17.945], [6.618, 3.982, 19.553], [4.517, 7.6, 18.505], [8.012, 5.697, 14.845], [3.097, 3.362, 13.585], [9.221, 2.09, 18.012], [1.833, 6.589, 11.536], [1.332, 2.713, 17.516], [-0.111, 2.24, 15.774], [1.773, 9.198, 17.788], [5.701, 2.878, 15.818], [-0.168, 9.227, 15.668], [8.21, 4.057, 17.724]]}, "run_times": ["melt and quench of 2 cells with the learned potential PET-MAD, 64 runs (164 atoms): 2,116 to 5,305 s each on 4 vCPUs (AMD EPYC, Intel Xeon).", "r²SCAN relaxation, 128 runs (164 atoms): 418 to 20,547 s each on 16 vCPUs (AMD EPYC, Intel Xeon).", "HSE06 single point, 4 runs (164 atoms): 503 to 865 s each on 16 vCPUs (AMD EPYC, Intel Xeon)."]}